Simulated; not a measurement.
{"formula": "Au4In3Sn", "space_group": "I4/mmm", "property": "plasma frequency and Fermi velocity", "method": {"name": "r²SCAN", "program": "The DFT code and BoltzTraP2 26.3.1", "known_error": "In our tests on 28 metals, its plasma frequencies missed the measured ones by 13% in the median and were mostly too high, most of all in the magnets Fe and FeSn, at 1.7 and 2.6 times the measured."}, "notes": ["The sums over the Fermi surface are at 300 K, without spin–orbit coupling. The plasma frequency is Drude's, unscreened. All electrons are taken to have one mean free path λ, which isn't calculated. Correlations that make electrons heavier are left out."], "caution": "Some of these results are doubtful; see the notes after them.", "values": {"plasma_frequency_eV": 8.34, "rms_fermi_velocity_1e5_m_per_s": 12.7, "resistivity_times_mean_free_path_1e-16_ohm_m2": 9.44, "lowest_plasma_frequency_eV": 8.3, "highest_plasma_frequency_eV": 8.42, "resistivity_times_mean_free_path_along_best_axis_1e-16_ohm_m2": 9.22, "resistivity_times_mean_free_path_along_worst_axis_1e-16_ohm_m2": 9.56}, "structure": {"cell": {"a": 5.697, "c": 11.321}, "sites": [["Au", "4c", 0, 0.5, 0], ["Au", "4e", 0, 0, 0.2499], ["In", "2a", 0, 0, 0], ["In", "4d", 0, 0.5, 0.25], ["Sn", "2b", 0, 0, 0.5]], "relaxed_in": "r²SCAN", "starting_structure": "a calculated one from the Alexandria database"}, "ground_state": {"method": "r²SCAN", "program": "dft", "energy_above_hull_meV_per_atom": 64, "magnetic_order": "none"}, "notes_on_the_results": {"notes": ["The plasma frequency is 8.30 eV in the ab plane and 8.42 along c, with a root mean square of 8.34. On their own k-mesh, these sums have 0.38 states per eV and atom at the Fermi level.", "The resistivity times λ is 9.56 × 10⁻¹⁶ Ω m² in the ab plane and 9.22 along c, with a harmonic mean of 9.44.", "A check of the slopes at some points suggests that the interpolation makes the plasma frequency about 3% too low.", "The remaining notes are on the crystal's structure and ground state.", "Another structure of this formula, one from the Materials Project in space group Pmm2, lies 42 meV per atom below the crystal."]}, "run_times": {"this_property": ["r²SCAN single point with band energies, 2 runs (8 atoms, 245 k-points): 22 s (bands at 46 k-points) and 31 s (bands at 105 k-points) on 4 vCPUs (Intel Xeon).", "r²SCAN single point with band energies, 26 runs (8 atoms, 245 k-points): from 13 s (bands at 940 k-points) to 80 s (bands at 1,252 k-points) on 16 vCPUs, summing to 14 min.", "BoltzTraP2, band interpolation and Boltzmann transport, 5 runs (8 atoms, 7 bands): from 11 s (46 irreducible k-points) to 34 s (1,881 irreducible k-points) on 4 vCPUs (Intel Xeon), summing to 94 s.", "BoltzTraP2, band interpolation and Boltzmann transport, 2 runs (8 atoms, 7 bands): 1.9 min (5,169 irreducible k-points) and 29 min (15,025 irreducible k-points) on 32 vCPUs (AMD EPYC).", "Together these used 20 vCPU-hours."]}}